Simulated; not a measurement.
{"formula": "NaAlVCl6", "space_group": "P-31c", "property": "magnetic ground state among collinear orders", "method": {"name": "r²SCAN+U (U = 1 eV on V)", "program": "dft", "known_error": "On oxides and halides with a U in our tests, it told rightly whether a magnet has a net moment or is an antiferromagnet in 158 of 184, missed measured ordered moments by 0.3 μB on average, and gave an order to 10 of 11 that really have none. Its competing phases and elements may have used any of our builds. Put on one zero, their energies agreed within 0.13 meV per atom in nine of ten, but about one magnetic run in fifty ended in another state."}, "notes": ["The moments are spins alone, and a site's is that within a sphere whose radius is about 0.4 of its atom's shortest bond.", "In our tests on five chlorides and bromides, the gap in r²SCAN with a U was up to 1.5 eV too narrow.", "The nearest spins form triangles, whose three spins can't all be opposed. So a non-collinear order, which this search leaves out, may be lower."], "caution": "Some of these results are doubtful; see the notes after them.", "structure": {"cell": {"a": 6.246, "c": 12.148}, "sites": [["Na", "2b", 0, 0, 0], ["Al", "2c", "1/3", "2/3", 0.25], ["V", "2d", "2/3", "1/3", 0.25], ["Cl", "12i", 0.0188, 0.3702, 0.1393]], "relaxed_in": "r²SCAN+U (U = 1 eV on V)", "starting_structure": "a calculated one from the Alexandria database"}, "values": {"magnetic_order": "antiferromagnetic", "kind_of_order_is_decided_in_this_method": true, "net_moment_μB_per_formula_unit": 0.0, "site_moments_μB": {"V": [2.49, -2.49]}, "list_of_orders": [{"order": "the ground state's order (spins opposed in 2/3 of the V–V pairs at 6.25 Å and 1/3 at 7.06 Å)", "energy_meV_per_magnetic_atom": -1.2}, {"order": "spins opposed in 2/3 of the V–V pairs at 6.25 Å and half at 7.06 Å", "energy_meV_per_magnetic_atom": -1.2}, {"order": "spins opposed in 2/3 of the V–V pairs at 6.25 Å and 2/3 at 7.06 Å", "energy_meV_per_magnetic_atom": -1.1}, {"order": "parallel spins", "energy_meV_per_magnetic_atom": 0}]}, "ground_state": {"method": "r²SCAN+U", "program": "dft", "energy_above_hull_meV_per_atom": 26}, "notes_on_the_results": {"notes": ["By their coarse meshes of k-points, the list's energies can be several meV off.", "Spins are opposed in 2/3 of the V–V pairs at 6.25 Å and in 1/3 at 7.06 Å. The spins form (100) layers 1.8 to 3.6 Å apart, two up and two down. With its spins parallel, the net moment is 3.00 μB per formula unit, which counts the spin outside the spheres too.", "This is the lowest state found from seven collinear starts. The list's distances and energies, per V, are from rougher runs with fewer k-points, on the structure relaxed from parallel spins. With the full k-points, and relaxed only where that promised a gain, this state lies 1.2 meV per V below parallel spins. Relaxing this order promised next to no gain, so its structure is the one to which the parallel start relaxed. The list leaves out further states, from 0.0 up."]}}